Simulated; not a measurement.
{"formula": "Ca2Pd2Ag", "space_group": "Immm", "property": "orbital make-up of the electronic states", "method": {"name": "r²SCAN, with Löwdin's projections of the states", "program": "our DFT code", "known_error": "In our tests on 61 crystals, our DFT code and VASP agreed within 0.05 eV on a centre and 1 point on a share nine times in ten, but another choice of orbitals often changes a share by 10 to 60% of itself, and typically moves a centre by 0.1 eV, or by 0.3 for an early metal's d and 0.7 for a metal's p."}, "notes": ["Our DFT code projects the states on free atoms' orbitals, made orthogonal by Löwdin's method, and our own script averages over energy, so counts and shares are approximate.", "A shell's centre is the mean energy of the middle 80% of its filled states, over all its element's atoms, and its marks are the means around their 10% and 90% points. Its count includes its share of the bonds, so a formally empty shell has one too.", "Energies are from the Fermi level, and states are counted down to −12 eV. A shell may have gaps between its marks, so its centre is a mean and needn't be a level. Weight in a distant band can pull a mark far out, and the centre too.", "Densities of states are of both spins, and are converged to about 5%, except beside narrow peaks and in dips. Those at the Fermi level are averaged over about 0.1 eV, so beside a steep edge they take in its tail.", "The empty d shell of Ca is projected on for the shares, and not for the counts.", "The d shell of Ca is wide enough to take in part of the neighbours' states, so its weight at the Fermi level can be too high."], "caution": "Some of these results are doubtful; see the notes after them.", "values": {"filled_shells": {"Pd 4d": {"electrons_per_atom": 9.6, "centre_eV": -2.77, "lower_mark_eV": -4.1, "upper_mark_eV": -1.8}, "Ag 4d": {"electrons_per_atom": 9.9, "centre_eV": -4.92, "lower_mark_eV": -5.3, "upper_mark_eV": -3.3}}, "states_at_the_fermi_level_per_eV_per_atom": 0.3, "mean_states_per_eV_per_atom_in_ranges_from_the_fermi_level": {"−1.5 to 0 eV": 0.36, "−0.3 to 0 eV": 0.29, "0 to 0.3 eV": 0.33, "0 to 1.5 eV": 0.48}, "shares_at_the_fermi_level_percent": {"Ca 3d": 29, "Pd 4d": 14, "Ag 4d": 3, "the rest": 54}, "states_at_the_fermi_level_per_eV_per_atom_of_its_element": {"Ca 3d": 0.22, "Pd 4d": 0.11, "Ag 4d": 0.039}}, "structure": {"cell": {"a": 4.475, "b": 5.786, "c": 8.421}, "sites": [["Ca", "4i", 0, 0, 0.2975], ["Pd", "4g", 0, 0.2688, 0], ["Ag", "2b", 0, 0.5, 0.5]], "relaxed_in": "r²SCAN", "starting_structure": "a calculated one from the Materials Project"}, "ground_state": {"method": "r²SCAN", "program": "our DFT code", "energy_above_hull_meV_per_atom": 0, "magnetic_order": "none"}, "notes_on_the_results": {"notes": ["Within 1.5 eV of the Fermi level the density of states, per eV and atom and averaged over about 0.1 eV, is highest (0.63) at +1.40 eV. Within 1.5 eV of the Fermi level it is lowest (0.28) at −0.25 eV.", "The rest of the states lies in shells that aren't named, such as most elements' outer s, or in no orbital, as between the atoms. At the Fermi level it is so large that the named shells are a poor description. Most metals' empty p shells aren't projected on, so their neighbours' counts and shares take in part of that weight."]}, "run_times": {"this_property": ["Our DFT code, r²SCAN single point with density of states, 2 runs (5 atoms, 10×10×10 k-mesh, 19×19×19 k-mesh for the density of states): 29 to 39 s each on 16 vCPUs.", "Of these, the runs added for the analysis of the shells used 7.7 vCPU-minutes.", "Of these, the runs added for the analysis of the Fermi level used 10 vCPU-minutes."]}}